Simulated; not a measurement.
{"formula": "Ag3AuIn", "space_group": "Pnma", "property": "Mössbauer parameters", "of": {"nucleus": "197Au"}, "method": {"name": "r²SCAN", "program": "dft", "known_error": "Those of linear gold(I) were 11 to 38% too small, and those of square-planar gold(III) up to 1.9 mm/s off, most of all where the measured one is near zero."}, "notes": ["Spin–orbit coupling is left out, which can move the gradients at and beside Au and In. In our tests it moved some heavy elements' by next to nothing, and Bi's in Bi₂Se₃ by over half."], "caution": "Some of these results are doubtful; see the notes after them.", "structure": {"cell": {"a": 5.14, "b": 4.772, "c": 14.909}, "sites": [["Ag", "4c", 0.162, 0.25, 0.0957], ["Ag", "4c", 0.1709, 0.25, 0.5045], ["Ag", "4c", 0.1829, 0.25, 0.7], ["Au", "4c", 0.1759, 0.25, 0.9], ["In", "4c", 0.1598, 0.25, 0.3089]], "relaxed_in": "r²SCAN", "starting_structure": "a calculated one from the Alexandria database"}, "values": {"sites": {"Au": {"isomer_shift_mm_per_s": null, "quadrupole_splitting_mm_per_s": -0.12}}}, "ground_state": {"method": "r²SCAN", "program": "dft", "energy_above_hull_meV_per_atom": 44, "magnetic_order": "none"}, "notes_on_the_results": {"notes": ["The parameters are for atoms at rest. Velocities are for the γ ray of 77.3 keV. The splitting has the sign of eQVzz, for the ground level's tabulated quadrupole moment Q of +547 mb (Stone, IAEA, INDC(NDS)-0833, 2021).", "At Au the isomer shift comes out as +1.49 mm/s.", "At Au, a coarser mesh of k-points changes the quadrupole splitting by 0.07 mm/s.", "So its gradient, in 10²¹ V/m², isn't given as a value: Vzz = −1.07 at 79° to its shortest bond (to In) and η = 0.38.", "By Löwdin's projections in the DFT code, Au's d orbitals hold 9.76 electrons, and dxy + dx²−y² − (dxz + dyz)/2 − dz² is −0.03, with z along the axis of Vzz. These counts move charge from anions to cations, so they compare only between sites with like neighbours, and to about 0.03 electron. A positive imbalance makes Vzz more positive, but uneven p orbitals, which aren't counted, often outweigh it.", "The isomer shift is against a source in Pt, from the density at the nucleus by a straight line that is fitted to the measured shifts of 12 sites. It misses those by nearly a fifth of their range, so the shift isn't given as a value."]}, "run_times": {"this_property": ["r²SCAN single point with electric field gradients (20 atoms, 486 k-points): 40 s on 16 vCPUs (Intel Xeon).", "r²SCAN single point with electric field gradients on a coarser k-mesh as a check (20 atoms, 270 k-points): 70 s on 4 vCPUs (Intel Xeon).", "r²SCAN single point (20 atoms, 270 k-points): 48 s on 16 vCPUs (Intel Xeon).", "Together these used 28 vCPU-minutes."]}}